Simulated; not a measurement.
{"formula": "AgCu2TeO6", "space_group": "C2/c", "property": "band gap", "method": {"name": "HSE06, without phonons or spin–orbit coupling, but for the values that name the coupling", "program": "dft", "known_error": "In our tests on 44 magnetic insulators of 3d metals, HSE06 missed the measured gap, mostly an edge of absorption, by 0.7 eV on average, and was usually too wide."}, "notes": ["Whether the gap is direct is judged in the zone of the magnetic cell, which is twice as large as the crystal's primitive cell and folds its bands.", "HSE06 can hold up moments and open a false gap in a compound of more than divalent copper that is really a metal.", "That is with the moments along c, and is only an estimate, since a magnet's band edges may be other states in the two methods.", "The remaining notes are on the crystal's structure and ground state.", "r²SCAN binds monovalent Cu in oxides too weakly against divalent Cu and the metal, by about 0.1 eV for each Cu atom in our test against measurement. So it makes Cu₂O unstable against CuO and Cu, though the real one is stable.", "r²SCAN can choose the wrong magnetic order, or give one to a crystal that really has none."], "structure": {"cell": {"a": 10.416, "b": 8.236, "c": 6.772, "beta": 110.6}, "sites": [["Ag", "4e", 0, 0.1222, 0.25], ["Cu", "8f", 0.1872, 0.45, 0.1132], ["Te", "4e", 0, 0.7339, 0.25], ["O", "8f", 0.0323, 0.3081, 0.0446], ["O", "8f", 0.1201, 0.0882, 0.7378], ["O", "8f", 0.1596, 0.4129, 0.823]], "relaxed_in": "r²SCAN", "starting_structure": "a calculated one from the Alexandria database"}, "values": {"band_gap_eV": 1.75, "gap_type": "indirect", "least_direct_gap_eV": 1.79, "band_gap_with_spin_orbit_eV": 1.75, "sizes_of_the_largest_moments_within_atomic_spheres_μB": {"Cu": 0.75, "Ag": 0.44, "O": 0.19}}, "ground_state": {"method": "r²SCAN", "program": "dft", "energy_above_hull_meV_per_atom": 94, "band_gap_eV": 0.45, "band_gap_with_spin_orbit_eV": 0.45, "magnetic_order": "antiferromagnetic"}, "notes_on_the_results": {"notes": ["Spin–orbit coupling doesn't change the gap in r²SCAN on this structure, and so is taken not to change HSE06's."]}, "run_times": {"this_property": ["HSE06 single point with band energies (40 atoms, 18 k-points, bands at 8 k-points, spin-polarised): 77 s on 32 vCPUs (AMD EPYC)."]}}